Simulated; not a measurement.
{"material": "amorphous Sc₀.₉Al₀.₁O₁.₅ on GaAs", "family": "amorphous insulators on silicon, germanium and other cubic channels", "design": {"channel": "GaAs", "host": "Sc", "guest": "Al", "share": 0.1, "nitrogen": 0}, "what": "one periodic stack of amorphous Sc₀.₉Al₀.₁O₁.₅ and GaAs(001), with two interfaces", "formula": "Al5Ga48Sc49As40O93", "method": "A stack is periodic, with two abrupt interfaces on GaAs(001), and has no native oxide, interlayer, hydrogen or fixed charge. Both of the channel's faces end in Ga. The insulator has just enough extra anions to take the electrons of the faces' cut bonds. The insulator was melted and quenched between the faces by the learned potential PET-MAD, with every mass set to 25 u, under restraints that keep the channel whole, its back bonds free of anions, the anions apart and the film unpolarised. Then r²SCAN relaxed it for up to about eight steps at one k-point, with the channel's inner planes held, and lined up the two sides by the potentials at their atoms. The insulator's edges are medians over 6 cells of the glass alone, which PET-MAD quenched and r²SCAN relaxed. They are from PBE0 with 1/ε∞ of exact exchange, in one snapshot of PET-MAD's zero-point and 300 K vibrations. The channel's edges are HSE06's at r²SCAN's lattice, with the valence edge raised as spin–orbit coupling raises r²SCAN's. The code is our DFT code, but for the channel's lattice and spin–orbit shift and the glass's ε∞, which are VASP's.", "check_against_measurements": {"summary": "This method failed its check, against internal photoemission from one group on 12 channels and photoemission from seven groups on silicon. Between channels, a change in the insulator's conduction edge over the channel's valence edge was 0.68 eV off (root mean square), where 0.5 was allowed and predicting no change gives 0.70. A change of insulator was 0.69 eV off for electrons, against 0.64, and 0.87 for holes, against 0.92. Without silica, both were about twice as far off as predicting no change. Against internal photoemission, the conduction edges of insulators other than silica lay 0.5 eV too low on silicon, on average, and 0.5 eV too high on germanium. Barriers for holes were 0.7 eV too high on average, and Al₂O₃'s and HfO₂'s on silicon 0.9 to 2.3 eV too high. Nine of the alloy channels weren't compared, SiGe among them. The channel's gap, which the barrier for electrons subtracts, is unchecked, as are the density, the permittivity and the bonds.", "properties": {}}, "caveats": ["The potential feels no long-range field, and it sets where the ions near the interface end up, and so the interface's dipole. Melting eight pairs again in r²SCAN moved their mean barriers by up to 0.7 eV, and the standard errors leave that out.", "A stack has a gap if r²SCAN gives it over 0.3 eV at its one k-point. The others are averaged in, and the mean is unsound if they are the majority.", "By our own rule, a cell is partly crystallised if its cations' strongest Bragg peak is over half a perfect crystal's. Glassy ones have 0.15 to 0.4 of it, and some lie between.", "The hybrid's gaps of these glasses can miss those of real films by about 2 eV either way. Silica's is 9.9 eV against a measured 8.9 (Afanas'ev and Stesmans, 2000)."], "this_stack": {"electron_barrier_ev": 2.892, "hole_barrier_ev": 1.836, "r2scan_gap_at_one_k_point_ev": 1.77}, "mean_of_all_stacks": {"electron_barrier_ev": 2.293, "hole_barrier_ev": 2.436, "percent_with_a_gap": 90.0}, "partly_crystallised": false, "strongest_bragg_peak_of_the_cations": 0.24, "mean_atom_of_the_channel_faces": {"bonds_to_insulator_anions": 1.812, "bonds_to_insulator_cations": 0.062, "bonds_along_the_face": 0.0, "share_with_under_four_bonds": 0.188}, "largest_force_left_ev_angstrom": 0.069, "quench_ps": 13.8, "structure_from_learned_potential": {"lattice_angstrom": [[11.336, 0.0, 0.0], [0.0, 11.336, 0.0], [0.0, 0.0, 32.928]], "sites_fractional": [["Ga", 0.9913, 0.9926, 0.4313], ["Ga", 0.2863, 0.302, 0.4231], ["Ga", 0.9522, 0.5191, 0.4411], ["Ga", 0.2828, 0.7746, 0.4309], ["Ga", 0.48, 0.9889, 0.4325], ["Ga", 0.7831, 0.2805, 0.4303], ["Ga", 0.4985, 0.4909, 0.4371], ["Ga", 0.7646, 0.7768, 0.4263], ["As", 0.1157, 0.397, 0.3942], ["As", 0.3763, 0.1326, 0.3895], ["As", 0.1324, 0.8789, 0.3888], ["As", 0.3857, 0.6264, 0.3911], ["As", 0.6303, 0.3811, 0.3904], ["As", 0.8844, 0.1332, 0.3886], ["As", 0.6199, 0.8852, 0.3876], ["As", 0.8711, 0.6322, 0.3856], ["Ga", 0.0097, 0.2579, 0.346], ["Ga", 0.2503, 0.0045, 0.3447], ["Ga", 0.0066, 0.754, 0.3449], ["Ga", 0.25, 0.5048, 0.3466], ["Ga", 0.506, 0.2539, 0.3453], ["Ga", 0.7533, 0.0074, 0.3452], ["Ga", 0.5033, 0.7513, 0.3446], ["Ga", 0.7493, 0.5027, 0.3441], ["As", 0.125, 0.125, 0.3013], ["As", 0.375, 0.375, 0.3013], ["As", 0.125, 0.625, 0.3013], ["As", 0.375, 0.875, 0.3013], ["As", 0.625, 0.125, 0.3013], ["As", 0.875, 0.375, 0.3013], ["As", 0.625, 0.625, 0.3013], ["As", 0.875, 0.875, 0.3013], ["Ga", 0.0, 0.0, 0.2582], ["Ga", 0.25, 0.25, 0.2582], ["Ga", 0.0, 0.5, 0.2582], ["Ga", 0.25, 0.75, 0.2582], ["Ga", 0.5, 0.0, 0.2582], ["Ga", 0.75, 0.25, 0.2582], ["Ga", 0.5, 0.5, 0.2582], ["Ga", 0.75, 0.75, 0.2582], ["As", 0.125, 0.375, 0.2152], ["As", 0.375, 0.125, 0.2152], ["As", 0.125, 0.875, 0.2152], ["As", 0.375, 0.625, 0.2152], ["As", 0.625, 0.375, 0.2152], ["As", 0.875, 0.125, 0.2152], ["As", 0.625, 0.875, 0.2152], ["As", 0.875, 0.625, 0.2152], ["Ga", 0.0, 0.25, 0.1721], ["Ga", 0.25, 0.0, 0.1721], ["Ga", 0.0, 0.75, 0.1721], ["Ga", 0.25, 0.5, 0.1721], ["Ga", 0.5, 0.25, 0.1721], ["Ga", 0.75, 0.0, 0.1721], ["Ga", 0.5, 0.75, 0.1721], ["Ga", 0.75, 0.5, 0.1721], ["As", 0.125, 0.125, 0.1291], ["As", 0.375, 0.375, 0.1291], ["As", 0.125, 0.625, 0.1291], ["As", 0.375, 0.875, 0.1291], ["As", 0.625, 0.125, 0.1291], ["As", 0.875, 0.375, 0.1291], ["As", 0.625, 0.625, 0.1291], ["As", 0.875, 0.875, 0.1291], ["Ga", 0.9956, 0.0089, 0.0866], ["Ga", 0.2465, 0.2535, 0.0834], ["Ga", 0.0019, 0.505, 0.0834], ["Ga", 0.2493, 0.7492, 0.0873], ["Ga", 0.4989, 0.0055, 0.0849], ["Ga", 0.7497, 0.2512, 0.0855], ["Ga", 0.5041, 0.5006, 0.0851], ["Ga", 0.7468, 0.7492, 0.0839], ["As", 0.1319, 0.3882, 0.0375], ["As", 0.3817, 0.1365, 0.0381], ["As", 0.1208, 0.8791, 0.0456], ["As", 0.383, 0.6374, 0.045], ["As", 0.6326, 0.3775, 0.0412], ["As", 0.8843, 0.1429, 0.0404], ["As", 0.6169, 0.8783, 0.0389], ["As", 0.8762, 0.631, 0.0382], ["Ga", 0.9964, 0.2854, 0.9909], ["Ga", 0.2799, 0.9697, 0.0092], ["Ga", 0.9859, 0.7809, 0.9985], ["Ga", 0.2885, 0.4995, 0.9988], ["Ga", 0.4998, 0.2783, 0.9929], ["Ga", 0.7828, 0.9805, 0.0097], ["Ga", 0.4775, 0.7673, 0.9932], ["Ga", 0.7684, 0.4869, 0.9952], ["O", 0.9928, 0.2838, 0.7475], ["Al", 0.1308, 0.6255, 0.505], ["Sc", 0.1153, 0.6264, 0.7365], ["O", 0.3395, 0.8567, 0.9751], ["Sc", 0.0089, 0.0018, 0.6446], ["Sc", 0.8128, 0.2036, 0.8485], ["Sc", 0.7676, 0.2464, 0.645], ["O", 0.2897, 0.9555, 0.5409], ["O", 0.3504, 0.724, 0.7875], ["O", 0.9163, 0.628, 0.6167], ["O", 0.4184, 0.4153, 0.9793], ["O", 0.7214, 0.2844, 0.7042], ["Sc", 0.9754, 0.0645, 0.536], ["O", 0.9279, 0.1643, 0.6512], ["O", 0.7884, 0.7501, 0.5561], ["O", 0.6129, 0.3656, 0.6351], ["Sc", 0.3944, 0.4606, 0.5194], ["Sc", 0.0021, 0.769, 0.5926], ["Sc", 0.1082, 0.2197, 0.7925], ["O", 0.3861, 0.1162, 0.6056], ["O", 0.4455, 0.3838, 0.8946], ["Sc", 0.8255, 0.2273, 0.7521], ["Sc", 0.7132, 0.8912, 0.8381], ["Sc", 0.7333, 0.8966, 0.5847], ["O", 0.7869, 0.7852, 0.7024], ["O", 0.0853, 0.3437, 0.659], ["Sc", 0.8075, 0.3356, 0.5217], ["Sc", 0.602, 0.1042, 0.7084], ["Sc", 0.9263, 0.8661, 0.9127], ["Sc", 0.462, 0.8585, 0.7642], ["O", 0.9187, 0.2924, 0.8872], ["O", 0.201, 0.7416, 0.4782], ["O", 0.0216, 0.8733, 0.5342], ["O", 0.1779, 0.098, 0.6558], ["O", 0.8508, 0.8969, 0.7952], ["O", 0.9342, 0.2352, 0.5454], ["Sc", 0.5538, 0.4518, 0.8436], ["O", 0.5643, 0.9354, 0.8065], ["O", 0.6106, 0.8414, 0.6261], ["O", 0.9577, 0.1385, 0.8152], ["O", 0.4663, 0.4464, 0.7203], ["O", 0.055, 0.7687, 0.9479], ["Sc", 0.5833, 0.1181, 0.8128], ["Sc", 0.6931, 0.666, 0.8999], ["O", 0.1515, 0.1117, 0.7467], ["O", 0.5733, 0.0223, 0.5626], ["O", 0.5299, 0.5427, 0.4893], ["O", 0.7148, 0.0639, 0.8533], ["O", 0.7636, 0.4973, 0.541], ["Sc", 0.342, 0.146, 0.7425], ["O", 0.4568, 0.3488, 0.5633], ["O", 0.5321, 0.7793, 0.5408], ["O", 0.5476, 0.0267, 0.4811], ["Sc", 0.5483, 0.2021, 0.5888], ["Sc", 0.2048, 0.545, 0.5808], ["Al", 0.3238, 0.4228, 0.6994], ["O", 0.365, 0.8744, 0.6208], ["Sc", 0.4794, 0.4647, 0.6088], ["Sc", 0.2395, 0.9985, 0.5996], ["O", 0.8889, 0.9109, 0.6117], ["O", 0.7101, 0.574, 0.6854], ["O", 0.2853, 0.5848, 0.9496], ["Sc", 0.052, 0.1846, 0.897], ["O", 0.0663, 0.0384, 0.4795], ["Sc", 0.1617, 0.936, 0.7391], ["Sc", 0.2285, 0.7465, 0.9342], ["Sc", 0.8173, 0.4218, 0.9087], ["O", 0.2437, 0.7599, 0.8782], ["Sc", 0.0821, 0.2156, 0.6981], ["O", 0.1857, 0.7726, 0.7113], ["O", 0.7227, 0.2479, 0.7994], ["O", 0.8767, 0.892, 0.9774], ["O", 0.9926, 0.6155, 0.4822], ["Al", 0.6705, 0.6501, 0.782], ["O", 0.2556, 0.5257, 0.7316], ["O", 0.3878, 0.4539, 0.8184], ["O", 0.5704, 0.719, 0.7471], ["O", 0.0861, 0.4244, 0.5879], ["O", 0.9759, 0.5837, 0.7012], ["O", 0.7113, 0.7135, 0.8292], ["O", 0.0796, 0.2046, 0.9545], ["Sc", 0.9004, 0.6663, 0.8253], ["O", 0.3657, 0.8944, 0.4583], ["O", 0.7557, 0.8326, 0.8982], ["O", 0.5501, 0.5871, 0.8792], ["O", 0.7663, 0.0704, 0.7325], ["O", 0.2272, 0.5072, 0.5151], ["O", 0.8825, 0.879, 0.4477], ["O", 0.3846, 0.3799, 0.4577], ["Sc", 0.4948, 0.9871, 0.641], ["O", 0.4339, 0.1284, 0.6833], ["Sc", 0.777, 0.532, 0.6006], ["O", 0.8703, 0.3923, 0.4597], ["O", 0.737, 0.2184, 0.4784], ["O", 0.5905, 0.5221, 0.7899], ["Sc", 0.9888, 0.9597, 0.828], ["O", 0.1276, 0.8652, 0.6247], ["O", 0.4837, 0.1969, 0.8549], ["O", 0.7314, 0.7202, 0.4772], ["O", 0.2638, 0.2803, 0.7078], ["O", 0.5557, 0.2074, 0.9483], ["O", 0.2908, 0.2368, 0.7915], ["O", 0.4451, 0.6824, 0.6586], ["Al", 0.833, 0.6372, 0.7118], ["Sc", 0.8705, 0.8096, 0.5062], ["Sc", 0.6067, 0.7561, 0.6852], ["Sc", 0.6786, 0.0948, 0.5156], ["O", 0.1129, 0.6744, 0.5555], ["Sc", 0.4606, 0.9281, 0.5239], ["O", 0.0701, 0.649, 0.7956], ["O", 0.6367, 0.1171, 0.6397], ["O", 0.3526, 0.3999, 0.6464], ["O", 0.6902, 0.2322, 0.5563], ["O", 0.6792, 0.3324, 0.8804], ["Sc", 0.331, 0.3005, 0.8443], ["O", 0.8802, 0.3855, 0.9705], ["O", 0.8638, 0.3832, 0.6209], ["O", 0.8087, 0.9808, 0.5292], ["Sc", 0.0141, 0.2726, 0.6024], ["O", 0.3352, 0.9647, 0.7451], ["O", 0.0005, 0.9593, 0.7058], ["O", 0.0799, 0.0885, 0.584], ["O", 0.8392, 0.5673, 0.8747], ["Sc", 0.4154, 0.557, 0.77], ["Sc", 0.3139, 0.2163, 0.651], ["O", 0.8171, 0.624, 0.7656], ["O", 0.6081, 0.5955, 0.5927], ["Sc", 0.6524, 0.6415, 0.5256], ["Sc", 0.0224, 0.5049, 0.6451], ["Sc", 0.1707, 0.9039, 0.5024], ["O", 0.1308, 0.9041, 0.7984], ["O", 0.9717, 0.7972, 0.8579], ["Sc", 0.2012, 0.7525, 0.8212], ["O", 0.53, 0.6918, 0.9493], ["O", 0.3826, 0.5776, 0.5735], ["O", 0.985, 0.0168, 0.8887], ["Sc", 0.6195, 0.4274, 0.6939], ["O", 0.1649, 0.2491, 0.8565], ["O", 0.7107, 0.5302, 0.945], ["O", 0.553, 0.9257, 0.7003], ["Al", 0.5462, 0.2632, 0.8997], ["Sc", 0.2604, 0.7529, 0.6567], ["Sc", 0.4553, 0.5355, 0.9298], ["O", 0.5181, 0.1487, 0.7582], ["Sc", 0.8505, 0.9199, 0.7337], ["Sc", 0.4852, 0.7281, 0.5995], ["O", 0.1707, 0.6131, 0.6375]]}, "structure_after_r2scan": {"lattice_angstrom": [[11.336, 0.0, 0.0], [0.0, 11.336, 0.0], [0.0, 0.0, 32.928]], "sites_fractional": [["Ga", 0.985, 0.9792, 0.4319], ["Ga", 0.2787, 0.294, 0.4233], ["Ga", 0.9413, 0.5075, 0.4405], ["Ga", 0.2731, 0.7606, 0.4306], ["Ga", 0.4678, 0.9785, 0.433], ["Ga", 0.7775, 0.2669, 0.4307], ["Ga", 0.4932, 0.4778, 0.4391], ["Ga", 0.7542, 0.7656, 0.426], ["As", 0.1119, 0.3927, 0.3937], ["As", 0.3712, 0.1267, 0.3893], ["As", 0.128, 0.8709, 0.3884], ["As", 0.3848, 0.618, 0.3917], ["As", 0.6271, 0.3738, 0.3911], ["As", 0.8826, 0.1246, 0.3887], ["As", 0.6136, 0.8811, 0.3879], ["As", 0.8655, 0.6255, 0.3848], ["Ga", 0.0063, 0.2534, 0.3463], ["Ga", 0.2465, 0.9999, 0.3449], ["Ga", 0.0017, 0.7486, 0.3449], ["Ga", 0.2485, 0.5018, 0.3468], ["Ga", 0.5026, 0.2504, 0.3458], ["Ga", 0.7498, 0.003, 0.3457], ["Ga", 0.4997, 0.7472, 0.345], ["Ga", 0.7444, 0.4968, 0.3441], ["As", 0.125, 0.125, 0.3013], ["As", 0.375, 0.375, 0.3013], ["As", 0.125, 0.625, 0.3013], ["As", 0.375, 0.875, 0.3013], ["As", 0.625, 0.125, 0.3013], ["As", 0.875, 0.375, 0.3013], ["As", 0.625, 0.625, 0.3013], ["As", 0.875, 0.875, 0.3013], ["Ga", 0.0, 0.0, 0.2582], ["Ga", 0.25, 0.25, 0.2582], ["Ga", 0.0, 0.5, 0.2582], ["Ga", 0.25, 0.75, 0.2582], ["Ga", 0.5, 0.0, 0.2582], ["Ga", 0.75, 0.25, 0.2582], ["Ga", 0.5, 0.5, 0.2582], ["Ga", 0.75, 0.75, 0.2582], ["As", 0.125, 0.375, 0.2152], ["As", 0.375, 0.125, 0.2152], ["As", 0.125, 0.875, 0.2152], ["As", 0.375, 0.625, 0.2152], ["As", 0.625, 0.375, 0.2152], ["As", 0.875, 0.125, 0.2152], ["As", 0.625, 0.875, 0.2152], ["As", 0.875, 0.625, 0.2152], ["Ga", 0.0, 0.25, 0.1721], ["Ga", 0.25, 0.0, 0.1721], ["Ga", 0.0, 0.75, 0.1721], ["Ga", 0.25, 0.5, 0.1721], ["Ga", 0.5, 0.25, 0.1721], ["Ga", 0.75, 0.0, 0.1721], ["Ga", 0.5, 0.75, 0.1721], ["Ga", 0.75, 0.5, 0.1721], ["As", 0.125, 0.125, 0.1291], ["As", 0.375, 0.375, 0.1291], ["As", 0.125, 0.625, 0.1291], ["As", 0.375, 0.875, 0.1291], ["As", 0.625, 0.125, 0.1291], ["As", 0.875, 0.375, 0.1291], ["As", 0.625, 0.625, 0.1291], ["As", 0.875, 0.875, 0.1291], ["Ga", 0.9977, 0.0055, 0.0865], ["Ga", 0.2472, 0.2497, 0.0837], ["Ga", 0.0028, 0.501, 0.0836], ["Ga", 0.2504, 0.7473, 0.0872], ["Ga", 0.5019, 0.9999, 0.0846], ["Ga", 0.7495, 0.2493, 0.0853], ["Ga", 0.5051, 0.498, 0.085], ["Ga", 0.748, 0.7457, 0.0835], ["As", 0.1265, 0.3768, 0.0382], ["As", 0.3791, 0.127, 0.0392], ["As", 0.1191, 0.8731, 0.0451], ["As", 0.3778, 0.6279, 0.0449], ["As", 0.6295, 0.3717, 0.0408], ["As", 0.8799, 0.1327, 0.0409], ["As", 0.6123, 0.8662, 0.0379], ["As", 0.8747, 0.622, 0.0383], ["Ga", 0.992, 0.266, 0.992], ["Ga", 0.2793, 0.96, 0.0084], ["Ga", 0.9829, 0.7721, 0.9991], ["Ga", 0.2805, 0.4863, 0.0001], ["Ga", 0.4932, 0.2662, 0.9943], ["Ga", 0.7787, 0.9692, 0.0098], ["Ga", 0.4709, 0.7496, 0.9914], ["Ga", 0.771, 0.4734, 0.9949], ["O", 0.9791, 0.2505, 0.7473], ["Al", 0.1217, 0.6067, 0.5048], ["Sc", 0.1052, 0.589, 0.7376], ["O", 0.3348, 0.8442, 0.9747], ["Sc", 0.9894, 0.9663, 0.6444], ["Sc", 0.7977, 0.1677, 0.8502], ["Sc", 0.7559, 0.2142, 0.6475], ["O", 0.2836, 0.923, 0.5427], ["O", 0.3363, 0.6902, 0.7868], ["O", 0.8966, 0.5895, 0.6181], ["O", 0.4095, 0.4012, 0.9805], ["O", 0.7068, 0.2482, 0.7065], ["Sc", 0.9614, 0.0308, 0.5366], ["O", 0.9155, 0.1305, 0.6534], ["O", 0.7966, 0.7227, 0.5543], ["O", 0.6127, 0.3508, 0.6359], ["Sc", 0.3885, 0.4412, 0.5226], ["Sc", 0.9656, 0.7325, 0.5899], ["Sc", 0.0922, 0.1857, 0.7924], ["O", 0.3716, 0.0804, 0.607], ["O", 0.4279, 0.3543, 0.8957], ["Sc", 0.8143, 0.1863, 0.7557], ["Sc", 0.6972, 0.8576, 0.8379], ["Sc", 0.7128, 0.8654, 0.58], ["O", 0.7792, 0.7487, 0.7014], ["O", 0.0801, 0.3041, 0.6576], ["Sc", 0.8002, 0.3096, 0.523], ["Sc", 0.5878, 0.0734, 0.7098], ["Sc", 0.9151, 0.8385, 0.9126], ["Sc", 0.4512, 0.8249, 0.7625], ["O", 0.902, 0.2551, 0.8899], ["O", 0.1944, 0.7219, 0.4781], ["O", 0.0153, 0.848, 0.532], ["O", 0.1642, 0.057, 0.6571], ["O", 0.8384, 0.8565, 0.7959], ["O", 0.9206, 0.2015, 0.5462], ["Sc", 0.541, 0.4158, 0.8435], ["O", 0.5504, 0.9018, 0.806], ["O", 0.5967, 0.8149, 0.626], ["O", 0.9333, 0.1054, 0.8117], ["O", 0.4551, 0.4067, 0.7228], ["O", 0.0491, 0.7527, 0.9486], ["Sc", 0.5674, 0.0849, 0.8141], ["Sc", 0.6842, 0.6341, 0.8974], ["O", 0.1354, 0.0771, 0.747], ["O", 0.5633, 0.0014, 0.562], ["O", 0.5247, 0.5226, 0.4918], ["O", 0.6992, 0.0287, 0.8543], ["O", 0.7619, 0.4688, 0.5434], ["Sc", 0.3269, 0.1095, 0.7437], ["O", 0.4446, 0.3262, 0.566], ["O", 0.5423, 0.7643, 0.5431], ["O", 0.5358, 0.0102, 0.4817], ["Sc", 0.5338, 0.1764, 0.5889], ["Sc", 0.1866, 0.5135, 0.5794], ["Al", 0.3141, 0.3844, 0.7012], ["O", 0.3475, 0.8336, 0.6256], ["Sc", 0.467, 0.4476, 0.614], ["Sc", 0.2248, 0.9647, 0.6008], ["O", 0.867, 0.8842, 0.6096], ["O", 0.7066, 0.5372, 0.6858], ["O", 0.2706, 0.5672, 0.9505], ["Sc", 0.0404, 0.1551, 0.8996], ["O", 0.0581, 0.0205, 0.4804], ["Sc", 0.1458, 0.9021, 0.7393], ["Sc", 0.2219, 0.7302, 0.9346], ["Sc", 0.807, 0.3932, 0.9085], ["O", 0.2363, 0.7342, 0.8785], ["Sc", 0.0656, 0.1792, 0.6981], ["O", 0.1636, 0.738, 0.7111], ["O", 0.7053, 0.2135, 0.8015], ["O", 0.8717, 0.8799, 0.9778], ["O", 0.9823, 0.6082, 0.4809], ["Al", 0.6584, 0.6164, 0.7821], ["O", 0.2468, 0.4913, 0.732], ["O", 0.3748, 0.4184, 0.8185], ["O", 0.5597, 0.6831, 0.7464], ["O", 0.072, 0.3899, 0.587], ["O", 0.9674, 0.5446, 0.7023], ["O", 0.6961, 0.6803, 0.8294], ["O", 0.0752, 0.1803, 0.9568], ["Sc", 0.8903, 0.6389, 0.8244], ["O", 0.3538, 0.8816, 0.4578], ["O", 0.7465, 0.8007, 0.8977], ["O", 0.539, 0.5521, 0.8792], ["O", 0.7493, 0.033, 0.735], ["O", 0.218, 0.4876, 0.5143], ["O", 0.8761, 0.8643, 0.4463], ["O", 0.3794, 0.3668, 0.4575], ["Sc", 0.4793, 0.9545, 0.6436], ["O", 0.4178, 0.0916, 0.685], ["Sc", 0.7558, 0.4881, 0.6049], ["O", 0.8647, 0.3787, 0.4598], ["O", 0.7298, 0.1994, 0.4778], ["O", 0.5793, 0.4883, 0.7904], ["Sc", 0.9743, 0.9272, 0.8279], ["O", 0.1023, 0.829, 0.6233], ["O", 0.4698, 0.1665, 0.8569], ["O", 0.726, 0.6974, 0.4755], ["O", 0.2491, 0.2442, 0.7093], ["O", 0.545, 0.1877, 0.9507], ["O", 0.2747, 0.1987, 0.7933], ["O", 0.4729, 0.6137, 0.6537], ["Al", 0.8261, 0.6017, 0.7121], ["Sc", 0.8723, 0.776, 0.5021], ["Sc", 0.6024, 0.7184, 0.6839], ["Sc", 0.6704, 0.0747, 0.5154], ["O", 0.0911, 0.6433, 0.5557], ["Sc", 0.4552, 0.9058, 0.5245], ["O", 0.059, 0.6172, 0.7962], ["O", 0.6184, 0.0935, 0.6411], ["O", 0.3461, 0.3608, 0.6488], ["O", 0.6764, 0.2102, 0.5563], ["O", 0.6642, 0.3039, 0.8817], ["Sc", 0.3145, 0.2676, 0.8453], ["O", 0.878, 0.3669, 0.9709], ["O", 0.8566, 0.3455, 0.6227], ["O", 0.7951, 0.9542, 0.5278], ["Sc", 0.0022, 0.2366, 0.6025], ["O", 0.3195, 0.9282, 0.7453], ["O", 0.9833, 0.926, 0.7062], ["O", 0.0669, 0.0544, 0.5853], ["O", 0.8291, 0.5332, 0.8721], ["Sc", 0.4034, 0.5223, 0.7705], ["Sc", 0.2975, 0.181, 0.6523], ["O", 0.8059, 0.594, 0.7659], ["O", 0.6001, 0.5681, 0.5872], ["Sc", 0.6547, 0.6125, 0.5272], ["Sc", 0.0087, 0.4658, 0.645], ["Sc", 0.1651, 0.8856, 0.5017], ["O", 0.1165, 0.8717, 0.7987], ["O", 0.9635, 0.7673, 0.8587], ["Sc", 0.1907, 0.7219, 0.8216], ["O", 0.5151, 0.667, 0.9481], ["O", 0.3673, 0.5529, 0.5751], ["O", 0.9703, 0.9906, 0.888], ["Sc", 0.6096, 0.3964, 0.6965], ["O", 0.1452, 0.2178, 0.8567], ["O", 0.7131, 0.5133, 0.9448], ["O", 0.54, 0.8897, 0.7011], ["Al", 0.5309, 0.2362, 0.9013], ["Sc", 0.2172, 0.7269, 0.6542], ["Sc", 0.437, 0.5119, 0.9284], ["O", 0.5023, 0.114, 0.7595], ["Sc", 0.8351, 0.8837, 0.7343], ["Sc", 0.4756, 0.6983, 0.5992], ["O", 0.1556, 0.5738, 0.6373]]}, "definitions": "The barrier for holes is the channel's valence edge less the insulator's, and that for electrons is the insulator's conduction edge less the channel's. By our own rule, the glass's valence edge passes over one filled level for every 20 anions, which in oxides usually puts it 0.2 to 0.7 eV under the highest, and with nitrogen can put it further. Its conduction edge passes over up to as many empty levels that are spread over fewer than ten atoms.", "run_times": ["r²SCAN and HSE06 on the channel's crystal in our DFT code (8 atoms): 46 s on 16 vCPUs (Intel Xeon).", "melt, quench and vibrations of the glass with PET-MAD, 6 runs (105 atoms): 1,690 to 1,758 s each on 4 vCPUs (AMD EPYC).", "r²SCAN relaxation of the glass in our DFT code, 6 runs (105 atoms): 90 to 302 s each on 16 vCPUs (AMD EPYC, Intel Xeon).", "levels of the glass in our DFT code, once with HSE06 and twice with dielectric-dependent PBE0, 6 runs (105 atoms): 228 to 776 s each on 16 vCPUs (AMD EPYC, Intel Xeon).", "melt and quench of the insulator on the channel with PET-MAD, 10 runs (235 atoms): 627 to 3,655 s each on 16 vCPUs (AMD EPYC, Intel Xeon).", "r²SCAN relaxation of the stack in our DFT code, 10 runs (235 atoms): 264 to 605 s each on 16 vCPUs (Intel Xeon)."]}